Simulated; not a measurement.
{"formula": "Sn4Sb2TeSe", "space_group": "Fmm2", "property": "relaxed structure and formation energy", "method": {"name": "r²SCAN+rVV10", "program": "dft"}, "notes": ["A learned potential took the relaxation's first steps, and DFT finished it. No distortion of lower symmetry was looked for, except any that an order of spins or orbitals brings, so the crystal may be unstable against one.", "The values with spin–orbit coupling rest on a further run, with no atom moved. All the others leave it out.", "The hull is built from a list of measured and predicted phases of these elements, in the same method. Most of those were relaxed by a learned potential and then loosely by DFT, which in a few left the potential's cell as it was.", "The states at the Fermi level are averaged over about 0.1 eV.", "A label such as Sn1 counts that element's sites, in the structure's order.", "Our list of phases has no other structure of this formula, so none was compared."], "values": {"formation_energy_eV_per_atom": -0.16, "energy_above_hull_meV_per_atom": 37, "cohesive_energy_eV_per_atom": 3.24, "band_gap_eV": 0.0, "states_at_fermi_level_per_eV_per_atom": 0.44, "unenhanced_sommerfeld_coefficient_mJ_per_K2_per_mol_of_atoms": 1.05, "density_g_per_cm3": 6.64, "volume_Å3_per_atom": 28.91, "magnetic_order": "none", "formation_energy_with_spin_orbit_eV_per_atom": -0.153, "band_gap_with_spin_orbit_eV": 0.0, "states_at_fermi_level_with_spin_orbit_per_eV_per_atom": 0.44, "dimensions_of_bonding": 3, "is_polar": true, "nearest_neighbours_Å": {"Sn–Se": 2.81, "Sn–Sb": 3.04, "Sn–Te": 3.05}, "neighbours": {"Sn1": "1 Se at 3.02 Å, 4 Sb (2 at 3.04 and 2 at 3.09 Å) and 1 Te at 3.14 Å", "Sn2": "2 Se at 2.81 and 3.33 Å, 2 Te at 3.05 and 3.09 Å and 2 Sb at 3.08 Å", "Sb": "6 Sn (2 at 3.04, 2 at 3.08 and 2 at 3.09 Å) [octahedron, angles 85 to 92°]", "Te": "6 Sn (2 at 3.05, 2 at 3.09 and 2 at 3.14 Å) [TeSn₆ octahedron, angles 83 to 96°]", "Se": "6 Sn (2 at 2.81, 2 at 3.02 and 2 at 3.33 Å)"}, "lowest_mixture_of_other_formulas": [{"formula": "SnSb", "space_group": "C2/m", "share_of_atoms": 0.5, "formation_energy_eV_per_atom": -0.014, "structure_is_by_analogy": true}, {"formula": "SnSe", "space_group": "Pnma", "share_of_atoms": 0.25, "formation_energy_eV_per_atom": -0.478, "structure_is_from": "the Materials Project"}, {"formula": "SnTe", "space_group": "Fm-3m", "share_of_atoms": 0.25, "formation_energy_eV_per_atom": -0.283, "structure_is_from": "the Materials Project"}], "energy_above_that_mixture_meV_per_atom": 37}, "structure": {"cell": {"a": 8.636, "b": 12.304, "c": 8.707}, "sites": [["Sn", "8c", 0, 0.2449, 0], ["Sn", "8d", 0.2374, 0, 0.2359], ["Sb", "8b", 0.25, 0.25, 0.2539], ["Te", "4a", 0, 0, 0.501], ["Se", "4a", 0, 0, 0.016]], "relaxed_in": "r²SCAN+rVV10", "before_relaxation": {"source": "a calculated one from the Alexandria database", "space_group": "Fmm2", "cell": {"a": 8.754, "b": 12.48, "c": 8.84}, "sites": [["Sn", "8c", 0, 0.2437, 0], ["Sn", "8d", 0.2354, 0, 0.2297], ["Sb", "8b", 0.25, 0.25, 0.2537], ["Te", "4a", 0, 0, 0.5006], ["Se", "4a", 0, 0, 0.0126]]}}, "notes_on_the_results": {"notes": ["Through its 1 Te and 1 Se, Sn1 shares corners with 10 Sn (Sn–Se/Te–Sn 88 to 180°). Through its 2 Te and 2 Se, Sn2 shares edges with 4 Sn, and corners with 12 Sn (Sn–Se/Te–Sn 88 to 176°). That count leaves out Sb.", "The formation energy is relative to grey Sn, rhombohedral Sb, trigonal Te and trigonal Se.", "No lower state came from starting with parallel or opposed spins."], "on_the_method": {"known_error": "On compounds with a large volume per atom in our tests, it missed measured formation enthalpies by 0.06 eV per atom and volumes by 1.7% on average. Its competing phases and elements may have used any of our builds. Put on one zero, their energies agreed within 0.13 meV per atom in nine of ten, but about one magnetic run in fifty ended in another state."}}, "run_times": {"relaxation_and_ground_state": ["The learned potential PET-MAD, first guess at the structure, which DFT may not use (8 atoms): 18 s on 4 vCPUs (AMD EPYC).", "r²SCAN+rVV10 single point, 4 runs (8 atoms): from 10 s (128 k-points, light settings) to 24 s (128 k-points, spin-polarised, light settings) on 4 vCPUs (AMD EPYC), summing to 75 s.", "r²SCAN+rVV10 single point, 6 runs: from 11 s (8 atoms, 128 k-points, spin-polarised, light settings) to 15 s (16 atoms, 64 k-points, spin-polarised, light settings) on 16 vCPUs (AMD EPYC), summing to 75 s.", "r²SCAN+rVV10 relaxation, 2 runs (8 atoms): 19 s (192 k-points, 7 steps) and 23 s (400 k-points, 6 steps) on 16 vCPUs (AMD EPYC).", "r²SCAN+rVV10 single point with band energies (8 atoms, 200 k-points, bands at 193 k-points): 16 s on 16 vCPUs (AMD EPYC).", "r²SCAN+rVV10 single point with density of states (8 atoms, 75 k-points, 600-point k-mesh for the density of states): 11 s on 16 vCPUs (AMD EPYC).", "r²SCAN+rVV10+SOC single point with density of states (8 atoms, 75 k-points, 600-point k-mesh for the density of states): 19 s on 16 vCPUs (AMD EPYC).", "Together these used 50 vCPU-minutes."]}}